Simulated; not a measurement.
{"formula": "PbGa2Br4", "space_group": "Cmmm", "property": "relaxed structure and formation energy", "method": {"name": "r²SCAN+rVV10", "program": "dft"}, "notes": ["A learned potential took the relaxation's first steps, and DFT finished it. No distortion of lower symmetry was looked for, except any that an order of spins or orbitals brings, so the crystal may be unstable against one.", "The values with spin–orbit coupling rest on a further run, with no atom moved. All the others leave it out. In our tests on four compounds of Pb, formation energies lay 0.12 eV per atom below measured enthalpies on average without the coupling, and 0.03 below with it.", "The hull is built from a list of measured and predicted phases of these elements, in the same method. Most of those were relaxed by a learned potential and then loosely by DFT, which in a few left the potential's cell as it was.", "Without spin–orbit coupling, which lowers free atoms of Tl, Pb, Bi and Po, the cohesive energy is too high.", "A label such as Br1 counts that element's sites, in the structure's order.", "The formation energy is relative to fcc Pb, α-Ga and solid Br₂.", "Our list of phases has no other structure of this formula, so none was compared.", "Without spin–orbit coupling, the gap in r²SCAN+rVV10 of a compound of Pb, Bi or Po can be far wider than the real one, as it is in PbTe and Bi₂Te₃.", "With spin–orbit coupling a gap in r²SCAN+rVV10 is usually too narrow, so it needn't be nearer the real one than the gap without."], "values": {"formation_energy_eV_per_atom": -0.69, "energy_above_hull_meV_per_atom": 124, "cohesive_energy_eV_per_atom": 2.85, "band_gap_eV": 1.43, "gap_is_direct": false, "least_direct_gap_eV": 1.5, "density_g_per_cm3": 4.74, "volume_Å3_per_atom": 33.37, "magnetic_order": "none", "formation_energy_with_spin_orbit_eV_per_atom": -0.647, "band_gap_with_spin_orbit_eV": 1.09, "least_direct_gap_with_spin_orbit_eV": 1.15, "dimensions_of_bonding": 3, "is_polar": false, "nearest_neighbours_Å": {"Pb–Br": 3.04, "Ga–Br": 3.08}, "neighbours": {"Pb": "6 Br (2 at 3.04 and 4 at 3.05 Å) [PbBr₆ octahedron]", "Ga": "6 Br (4 at 3.08 and 2 at 3.09 Å) [GaBr₆ octahedron]", "Br1": "2 Pb at 3.05 Å and 2 Ga at 3.09 Å", "Br2": "1 Pb at 3.04 Å and 4 Ga at 3.08 Å"}, "lowest_mixture_of_other_formulas": [{"formula": "PbGa2Br6", "space_group": "R3", "share_of_atoms": 0.643, "formation_energy_eV_per_atom": -0.914, "structure_is_by_analogy": true}, {"formula": "PbBr2", "space_group": "Pnma", "share_of_atoms": 0.214, "formation_energy_eV_per_atom": -1.055, "structure_is_from": "the Materials Project"}, {"formula": "Ga", "share_of_atoms": 0.143}], "energy_above_that_mixture_meV_per_atom": 124}, "structure": {"cell": {"a": 8.578, "b": 12.343, "c": 4.413}, "sites": [["Pb", "2a", 0, 0, 0], ["Ga", "4f", 0.25, 0.25, 0.5], ["Br", "4h", 0.2458, 0, 0.5], ["Br", "4i", 0, 0.2467, 0]], "relaxed_in": "r²SCAN+rVV10", "before_relaxation": {"source": "a calculated one, made by putting other elements into a structure from the Materials Project or the Crystallography Open Database and relaxing it with the learned potential PET-OMat", "space_group": "Cmmm", "cell": {"a": 8.95, "b": 12.688, "c": 4.511}, "sites": [["Pb", "2a", 0, 0, 0], ["Ga", "4f", 0.25, 0.25, 0.5], ["Br", "4h", 0.2339, 0, 0.5], ["Br", "4i", 0, 0.2413, 0]]}}, "notes_on_the_results": {"notes": ["Through its 6 Br, Pb shares edges with 2 Pb and 8 Ga. Through its 6 Br, Ga shares edges with 4 Pb and 4 Ga, and corners with 6 Ga (Ga–Br–Ga 178 to 179°).", "No moments survive from a start with parallel spins.", "The band gap is indirect, from the zone-boundary point k = (0, 1, 0.5) to Γ. The least direct gap lies at Γ. Here k is in the reciprocal axes of the conventional cell."], "on_the_method": {"known_error": "On compounds with a large volume per atom in our tests, it missed measured formation enthalpies by 0.06 eV per atom and volumes by 1.7% on average. Its competing phases and elements may have used any of our builds. Put on one zero, their energies agreed within 0.13 meV per atom in nine of ten, but about one magnetic run in fifty ended in another state."}}, "run_times": {"relaxation_and_ground_state": ["r²SCAN+rVV10 single point, 2 runs (7 atoms): 5 s (45 k-points, spin-polarised) and 6 s (32 k-points) on 4 vCPUs.", "r²SCAN+rVV10 relaxation, 2 runs (7 atoms): 15 s (45 k-points, 7 steps) and 23 s (180 k-points, 3 steps) on 4 vCPUs (Intel Xeon).", "r²SCAN+rVV10 single point with band energies, 2 runs (7 atoms, 45 k-points): 5 s (bands at 22 k-points) and 13 s (bands at 72 k-points) on 4 vCPUs (Intel Xeon 6975P-C).", "r²SCAN+rVV10+SOC single point with band energies, 2 runs (7 atoms, 32 k-points): 17 s (bands at 8 k-points) and 20 s (with a search for the band edges over many further k-points) on 4 vCPUs (Intel Xeon).", "Together these used 6.9 vCPU-minutes."]}}